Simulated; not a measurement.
{"formula": "AgAlTeSe", "space_group": "I2_12_12_1", "property": "point defect", "of": {"defect": "Se vacancy"}, "method": {"name": "HSE06 supercell at one k-point, with the atoms held where r²SCAN+rVV10 left them after a search in PBEsol, and corrected for its size", "program": "VASP 6.6.1, with our DFT code for the band gap and the permittivities, and pydefect 0.10.1 for the correction", "known_error": "Seven anion vacancies' levels were 0.5 eV from measured ones on average."}, "notes": ["Charges from +2 to −2 were calculated, in a supercell of 48 atoms whose images lie 11.4 Å apart. There, at one mean-value k-point, away from Γ, VASP relaxed 13 defect structures with PBEsol, and then, with r²SCAN+rVV10, the best at each charge that the defect held. A relaxation stops, often at its first step in the second functional, once it is predicted to gain under 4 meV more in the first or 8 meV in the second, and that gain is counted. One that runs out of steps may have up to 50 meV left. The size correction (after Kumagai and Oba) uses a static permittivity of 8.8 to 9.2 by axis.", "Only the nearest neighbours are listed, so longer bonds may be left out.", "The remaining notes are on the crystal's structure and ground state.", "r²SCAN+rVV10 puts Cu's and Ag's filled d levels too high, so such a compound's gap is typically 0.6 to 1.1 eV too narrow, and can close.", "With spin–orbit coupling a gap in r²SCAN+rVV10 is usually too narrow, so it needn't be nearer the real one than the gap without."], "values": {"host_band_gap_eV": 2.07, "stable_charges": [2, 0, -1], "transition_levels": [{"charges": "+2/0", "above_valence_band_eV": 0.67, "below_conduction_band_eV": 1.4}, {"charges": "0/-1", "above_valence_band_eV": 1.65, "below_conduction_band_eV": 0.42}]}, "structure": {"cell": {"a": 6.078, "b": 6.281, "c": 11.382}, "sites": [["Ag", "4c", 0, 0.25, 0.1107], ["Al", "4c", 0, 0.25, 0.6164], ["Te", "4a", 0.7328, 0, 0.25], ["Se", "4b", 0.25, 0.9593, 0]], "relaxed_in": "r²SCAN+rVV10", "starting_structure": "a calculated one, made by putting other elements into a structure from the Materials Project or the Crystallography Open Database and relaxing it with the learned potential PET-OMat"}, "ground_state": {"method": "r²SCAN+rVV10", "program": "our DFT code", "energy_above_hull_meV_per_atom": 27, "magnetic_order": "none"}, "notes_on_the_results": {"notes": ["VASP then ran HSE06 on five of the defect's structures and on the perfect cell, with the atoms held. Those are the states that were stable in r²SCAN or might become so, and the hybrid hasn't tested any other charge. The valence-band top is the perfect cell's highest level, moved by r²SCAN's step from its k-point to the true top, and the gap of 2.1 eV is HSE06's by our DFT code. These values leave out spin–orbit coupling, which narrows the ground state's gap by 0.14 eV.", "As the Fermi level rises through the gap, the defect's charge goes from +2 to 0, then −1. (+2/0) lies 0.67 eV above the valence-band top and 1.40 eV below the conduction-band bottom. It takes more than one electron at once (negative U), and there the charge +1 lies 0.78 eV higher. (0/−1) lies 1.65 eV above the valence-band top and 0.42 eV below the conduction-band bottom.", "Counting from the valence-band top, the study from r²SCAN+rVV10's energies, in the same gap, has (+2/0) at 0.51 eV; (0/−1) at 1.66 eV.", "At a charge of +2, one Al atom nearby moves 1.2 Å away from the site, and then has 1 Se at 2.35 Å, 2 Te at 2.53 to 2.57 Å and 1 Ag at 2.82 Å, while one other Al atom moves 1.2 Å away from the site. At a charge of 0, one Ag atom nearby moves 1.5 Å towards the site, and then has 1 Ag at 2.64 Å, 2 Te at 2.80 to 3.14 Å and 2 Al at 2.83 Å, while one other Ag atom moves 1.5 Å towards the site. At a charge of −1, with one unpaired electron and 68% of the atoms' spin on two Al, two Ag and two Te, one Ag atom nearby moves 1.5 Å towards the site, and then has 1 Ag at 2.63 Å, 2 Al at 2.78 Å and 2 Te at 2.82 to 3.16 Å, while one other Ag atom moves 1.5 Å towards the site."]}, "run_times": {"this_property": ["Our DFT code, r²SCAN single point, 2 runs (8 atoms): 12 s (48 k-points) and 19 s (180 k-points) on 4 vCPUs (AMD EPYC).", "Our DFT code, r²SCAN single point with band energies, 2 runs (8 atoms, 48 k-points): 9 s (bands at 4 k-points) and 21 s (bands at 76 k-points) on 4 vCPUs (AMD EPYC).", "Our DFT code, HSE06 single point with band energies (8 atoms, 48 k-points, bands at 2 k-points): 57 s on 16 vCPUs (AMD EPYC).", "Our DFT code, r²SCAN single point with band energies (8 atoms, 5×5×5 k-mesh, bands at 4 k-points): 12 s on 4 vCPUs (AMD EPYC).", "Our DFT code, r²SCAN DFPT Γ-point phonons, permittivity and Born charges with their ground state (8 atoms, 72 k-points, 6×6×6 k-mesh for the density and further k-points of its own for the field's response): 56 s on 16 vCPUs (AMD EPYC).", "pydefect, finite-size charge corrections, 21 runs: 2 to 3 s each on 4 vCPUs, summing to 54 s.", "Its runs, timed or not, include those on the perfect crystal, and the semilocal search for the defect's structures."]}}